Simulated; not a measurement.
{"formula": "Y2IrZn16", "space_group": "R3m", "property": "orbital make-up of the electronic states", "method": {"name": "r²SCAN, with Löwdin's projections of the states", "program": "our DFT code", "known_error": "In our tests on 61 crystals, our DFT code and VASP agreed within 0.05 eV on a centre and 1 point on a share nine times in ten, but another choice of orbitals often changes a share by 10 to 60% of itself, and typically moves a centre by 0.1 eV, or by 0.3 for an early metal's d and 0.7 for a metal's p."}, "notes": ["Our DFT code projects the states on free atoms' orbitals, made orthogonal by Löwdin's method, and our own script averages over energy, so counts and shares are approximate.", "A shell's centre is the mean energy of the middle 80% of its filled states, over all its element's atoms, and its marks are the means around their 10% and 90% points. Its count includes its share of the bonds, so a formally empty shell has one too.", "In our tests against measurement (in arXiv:1505.05245 and arXiv:2007.11150), r²SCAN put the d states of Zn and Cd 1.6 to 3.2 eV too high.", "Energies are from the Fermi level, and states are counted down to −12 eV, or −17 for Y 4d and Zn 3d. A shell may have gaps between its marks, so its centre is a mean and needn't be a level. Weight in a distant band can pull a mark far out, and the centre too.", "Densities of states are of both spins, and are converged to about 5%, except beside narrow peaks and in dips. Those at the Fermi level are averaged over about 0.1 eV, so beside a steep edge they take in its tail.", "The d shell of Y is wide enough to take in part of the neighbours' states, so its weight in the filled states and at the Fermi level can be too high.", "These states are calculated without spin–orbit coupling, which would split Ir 5d."], "caution": "Some of these results are doubtful; see the notes after them.", "values": {"filled_shells": {"Y 4d": {"electrons_per_atom": 2.9, "centre_eV": -2.15, "lower_mark_eV": -6.7, "upper_mark_eV": -0.3}, "Ir 5d": {"electrons_per_atom": 8.6, "centre_eV": -2.49, "lower_mark_eV": -5.2, "upper_mark_eV": -1.0}, "Zn 3d": {"electrons_per_atom": 10.0, "centre_eV": -7.72, "lower_mark_eV": -8.4, "upper_mark_eV": -7.1}}, "states_at_the_fermi_level_per_eV_per_atom": 0.4, "mean_states_per_eV_per_atom_in_ranges_from_the_fermi_level": {"−1.5 to 0 eV": 0.37, "−0.3 to 0 eV": 0.34, "0 to 0.3 eV": 0.31, "0 to 1.5 eV": 0.23}, "shares_at_the_fermi_level_percent": {"Y 4d": 30, "Ir 5d": 8, "Zn 3d": 2, "the rest": 59}, "states_at_the_fermi_level_per_eV_per_atom_of_its_element": {"Y 4d": 1.14, "Ir 5d": 0.61, "Zn 3d": 0.011}}, "structure": {"cell": {"a": 8.854, "c": 12.953}, "sites": [["Y", "3a", 0, 0, 0], ["Y", "3a", 0, 0, 0.3319], ["Ir", "3a", 0, 0, 0.5609], ["Zn", "3a", 0, 0, 0.762], ["Zn", "9b", 0.1642, 0.8358, 0.4931], ["Zn", "9b", 0.1653, 0.8347, 0.1457], ["Zn", "9b", 0.1721, 0.8279, 0.8432], ["Zn", "18c", 0.0455, 0.3784, 0.3256]], "relaxed_in": "r²SCAN", "starting_structure": "a calculated one from the Alexandria database"}, "ground_state": {"method": "r²SCAN", "program": "our DFT code", "energy_above_hull_meV_per_atom": 14, "magnetic_order": "none"}, "notes_on_the_results": {"notes": ["Within 1.5 eV of the Fermi level the density of states, per eV and atom and averaged over about 0.1 eV, is highest (0.46) at −1.25 eV. Within 1.5 eV of the Fermi level it is lowest (0.18) at +1.25 eV.", "The rest of the states lies in shells that aren't named, such as most elements' outer s, or in no orbital, as between the atoms. At the Fermi level it is so large that the named shells are a poor description. Most metals' empty p shells aren't projected on, so their neighbours' counts and shares take in part of that weight."]}, "run_times": {"this_property": ["Our DFT code, r²SCAN single point with density of states (19 atoms, 6×6×6 k-mesh, 10×10×10 k-mesh for the density of states): 2.5 min on 16 vCPUs (Intel Xeon)."]}}